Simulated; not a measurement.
{"formula": "Ba3PbCl8", "space_group": "I4/mmm", "property": "electric field gradients and quadrupole couplings", "method": {"name": "r²SCAN+rVV10", "program": "dft", "known_error": "In our tests on 74 crystals, 83 quadrupole couplings of various elements lay typically 10% from the measured ones, and within 25% four times in five, though small ones can be far off."}, "notes": ["The gradients are for atoms at rest. Vzz is the tensor's principal value of largest size. A coupling is the size of eQVzz/h, for the isotope's tabulated quadrupole moment Q (Stone, IAEA, INDC(NDS)-0833, 2021). A site's number counts its element's sites in the structure's order.", "Spin–orbit coupling is left out, which can move the gradients at and beside Pb. In our tests it moved some heavy elements' by next to nothing, and Bi's in Bi₂Se₃ by over half.", "We haven't compared a gradient at Pb with measurement, so the known error doesn't cover it.", "The remaining notes are on the crystal's structure and ground state.", "Without spin–orbit coupling, the gap in r²SCAN+rVV10 of a halide of Tl or Pb is typically about 10% too narrow.", "With spin–orbit coupling a gap in r²SCAN+rVV10 is usually too narrow, so it needn't be nearer the real one than the gap without."], "structure": {"cell": {"a": 7.208, "c": 14.403}, "sites": [["Ba", "2a", 0, 0, 0], ["Ba", "4d", 0, 0.5, 0.25], ["Pb", "2b", 0, 0, 0.5], ["Cl", "16m", 0.2442, 0.2442, 0.3776]], "relaxed_in": "r²SCAN+rVV10", "starting_structure": "a calculated one, made by putting other elements into a structure from the Materials Project or the Crystallography Open Database and relaxing it with the learned potential PET-OMat"}, "values": {"sites": {"Ba1": {"Vzz_1e21_V_per_m2": 2.1, "asymmetry": 0.0, "isotope": "137Ba", "quadrupole_coupling_size_MHz": 12.0, "highest_NQR_line_MHz": 5.99}, "Ba2": {"Vzz_1e21_V_per_m2": -1.01, "asymmetry": 0.0, "isotope": "137Ba", "quadrupole_coupling_size_MHz": 5.74, "highest_NQR_line_MHz": 2.87}, "Pb": {"Vzz_1e21_V_per_m2": 0.022, "asymmetry": 0.0}, "Cl": {"Vzz_1e21_V_per_m2": 2.77, "asymmetry": 0.06, "Vzz_axis": "towards a neighbouring Pb", "isotope": "35Cl", "quadrupole_coupling_size_MHz": 5.47, "highest_NQR_line_MHz": 2.74}}}, "ground_state": {"method": "r²SCAN+rVV10", "program": "dft", "energy_above_hull_meV_per_atom": 26, "magnetic_order": "none"}, "notes_on_the_results": {"notes": ["Among the atoms of Cl, Vzz lies along 4 different directions.", "By Löwdin's projections, Cl's p orbital along the axis of Vzz holds 1.80 electrons, and the two across it 1.85 each on average. These counts move charge from anions to cations, so they compare only between sites with like neighbours, and to about 0.03 electron. In our tests an imbalance of under 0.2 electron followed the gradient poorly."]}, "run_times": {"this_property": ["r²SCAN+rVV10 single point with electric field gradients (12 atoms, 5×5×5 k-mesh): 21 s on 4 vCPUs (Intel Xeon).", "r²SCAN+rVV10 single point (12 atoms, 5×5×5 k-mesh): 27 s on 4 vCPUs (Intel Xeon).", "Together these used 3.2 vCPU-minutes."]}}